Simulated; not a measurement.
{"formula": "K2NiH6", "space_group": "Fm-3m", "property": "electric field gradients and quadrupole couplings", "method": {"name": "r²SCAN", "program": "dft", "known_error": "In our tests on 74 crystals, 83 quadrupole couplings of various elements lay typically 10% from the measured ones, and within 25% four times in five, though small ones can be far off."}, "notes": ["The gradients are for atoms at rest. Vzz is the tensor's principal value of largest size. A coupling is the size of eQVzz/h, for the isotope's tabulated quadrupole moment Q (Stone, IAEA, INDC(NDS)-0833, 2021).", "Our tests had no ²H.", "The remaining notes are on the crystal's structure and ground state.", "The gap in r²SCAN is typically 20 to 30% too narrow, by our tests."], "values": {"sites": {"K": {"Vzz_1e21_V_per_m2": 0.0}, "Ni": {"Vzz_1e21_V_per_m2": 0.0}, "H": {"Vzz_1e21_V_per_m2": 1.16, "asymmetry": 0.0, "Vzz_axis": "along ⟨100⟩ (towards a neighbouring Ni)", "isotope": "2H", "quadrupole_coupling_size_MHz": 0.08, "highest_NQR_line_MHz": 0.06}}}, "structure": {"cell": {"a": 7.924}, "sites": [["K", "8c", 0.25, 0.25, 0.25], ["Ni", "4a", 0, 0, 0], ["H", "24e", 0.1889, 0, 0]], "relaxed_in": "r²SCAN", "starting_structure": "a calculated one, made by putting other elements into a structure from the Materials Project or the Crystallography Open Database and relaxing it with the learned potential PET-OMat"}, "ground_state": {"method": "r²SCAN", "program": "dft", "energy_above_hull_meV_per_atom": 0, "magnetic_order": "none"}, "notes_on_the_results": {"notes": ["Among the atoms of H, Vzz lies along 3 different directions.", "The remaining notes are on the crystal's structure and ground state.", "The crystal's relaxation began in space group I4/mmm with 9 atoms in the primitive cell, and ended within 0.03 Å of the higher symmetry of space group Fm-3m."]}, "run_times": {"this_property": ["r²SCAN single point with electric field gradients (9 atoms, 7×7×7 k-mesh): 5 s on 4 vCPUs (Intel Xeon)."]}}